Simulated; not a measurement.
{"property": "formation energy and charge levels of a defect in a 2D semiconductor or insulator", "host": "monolayer SnSe₂ (1T)", "formula": "SnSe2", "defect": "Ga on a site of Sn beside a vacancy on a site of Se", "symbol": "Ga_Sn–v_Se", "series": ["Atoms on a site of Sn, beside a vacancy on a site of Se, in monolayer SnSe₂, with what is put in changing", "Monolayers with Ga on the site of a cation beside a vacancy on the site of an anion, with the host changing"], "method": "Plane-wave PAW DFT in our DFT code, on a free-standing monolayer that repeats only in its plane, with no symmetry and no vibrations. r²SCAN+rVV10 made 82 rough relaxations in a cell of 36 sites at one k-point, from different sites, remade bonds, random moves and net spins, and from the lowest neutral shapes among 120 relaxations in a learned potential. The search had no starts from the learned potential PET-MAD. In 3,051 other cases its starts gave a neutral form over 0.1 eV (4% of a typical gap) below the other first starts' in 1.0%, and such a form of another defect in 2.4%. That test covered only neutral states. r²SCAN+rVV10 relaxed the lowest few at each charge in the main cell of 108 sites at Γ, and HSE06, which has no dispersion here, relaxed the lowest few of those, and each charge's shape at the next. r²SCAN+rVV10 also tried HSE06's lowest. rev-vdW-DF2 relaxed only r²SCAN+rVV10's lowest, or failing that HSE06's. Each of these three functionals has its own lattice, which is held. Forces were brought under 0.025 eV/Å. The charges from −2 to +2 were tried. The screened hybrid is a single point on HSE06's structure. It is r²SCAN with a share of exact exchange that follows the sheet's calculated screening, from 10% at short range to 100% at long range. Spin–orbit coupling is only in the values that name it, which are single points with any moment along the normal. Each listed charge's lowest state in the main cell was tested by our DFT code's search for lower electronic states. A charged cell is corrected to a lone defect by our own form of the dielectric-slab correction (after Komsa and others, Phys. Rev. X 4, 031044), with r²SCAN+rVV10's static polarisabilities and the far atoms' potentials.", "lab_check_and_known_error": "This kind missed its lab check for levels, sites and ionisation energies, and passed it for the type of doping. The levels were measured by tunnelling in Mo and W dichalcogenides on substrates, while these sheets are free, and are themselves uncertain by 0.1 to 0.35 eV. With spin–orbit shifts added, HSE06's one-electron levels missed 21 measured depths by 0.30 eV on average (14% of the gap, against a mark of 10%), mostly by being shallower, and ordered 87% of clearly different pairs rightly. Its charge transition levels missed 12 by 0.29 eV (15%), the screened hybrid's by 0.27 (14%), and both ordered only 55% rightly. HSE06 had the measured type of doping in 24 of 26 cases, and the site, shape or spin in 10 of 14, some of them measured on thicker crystals, and two hosts' ionisation energies missed by 3% on average. Before doubtful measurements were set aside those were 25 of 29, 10 of 15 and, for three hosts, 6%. No formation energy was checked against a measurement. In r²SCAN+rVV10, and mostly in Mo and W dichalcogenides, a cell about twice as large moved formation energies and levels by 0.02 eV on average (under 1% of the mean energy or gap), though a shallow carrier's can move by 0.2. In that functional VASP repeated 49 formation energies to 0.02 eV on average (0.7% of their mean size), and 99 levels to under 0.01 eV (0.3% of the gap). In 59 cases from across this kind, a search with three times the starts found an HSE06 state that was over 0.1 eV lower (4% of a typical gap) at 10 of 195 charges, by up to 0.85 eV, though at none in a Mo or W dichalcogenide.", "definitions": "A defect counts as named while its guests stay near their sites and no other atom leaves its own by most of a bond. Other defects of the same atoms, such as swaps, weren't searched in full. Charge transition levels are thermodynamic, between the lowest shapes and spins found at each charge, and include the weakly screened energy of charging a sheet in vacuum. Of the band gaps, only the screened hybrid's and G₀W₀'s have that energy too, so a level just beyond another method's edge (a negative depth) can be inside a free sheet's gap. The screened hybrid's depths can be a few tenths of an eV too large, as its gap is mostly wider than G₀W₀'s and lacks spin–orbit coupling. A substrate or a dielectric would narrow the gap, and make donors and acceptors shallower. A carrier spreads over the cell if its mean weight on the outer half of the atoms is over 60% of that on all. A charge that is only such a carrier isn't counted, and a method that doesn't hold a charge has no value for its levels. A defect that is positive at mid-gap acts as a donor, and one that is negative as an acceptor, while a neutral one may still be a deep trap. There two charges are given where a level lies within 0.1 eV, and a neutral defect's spread carrier counts as given up. The screening length is 2π times the in-plane polarisability. One-electron levels are Kohn–Sham eigenvalues above that method's valence band, aligned by the far atoms with no charge correction. They're among the ten bands on either side of the last filled one, less those that spread over the cell. Without spin or spin–orbit coupling each holds two electrons. HSE06's solid reservoirs have r²SCAN+rVV10's cells, which are scaled to its own minimum unless they hold layers, chains or molecules. In a limit that is rich in one of the host's elements, the monolayer sets the other's, and no further compound is considered. A method in which the monolayer is unstable against its elements has no such limits. Heights count from the bent sheet, and nearest atoms are in Å from the defect's middle, with z along the normal. Moments are Hirshfeld's. A small v is a vacancy.", "notes": ["At the charge -2, r²SCAN+rVV10 didn't hold a further electron at the defect."], "host_values": {"lattice_constants_Å": {"HSE06": [3.823], "r²SCAN+rVV10": [3.815], "rev-vdW-DF2": [3.848]}, "bonds_in_HSE06_Å": {"Sn–Se": [2.7]}, "band_gap_eV": {"HSE06": 1.52, "screened hybrid": 2.36, "r²SCAN+rVV10": 1.1, "rev-vdW-DF2": 0.71, "r²SCAN+rVV10 with spin–orbit coupling": 1.08, "G₀W₀ from r²SCAN, on HSE06's structure": 2.19}, "valence_band_from_the_vacuum_eV": {"HSE06": -6.58, "screened hybrid": -7.05, "r²SCAN+rVV10": -6.34, "rev-vdW-DF2": -6.17, "r²SCAN+rVV10 with spin–orbit coupling": -6.29}, "static_screening_length_in_r²SCAN+rVV10_Å": 57.8, "carriers_trapped_by_the_perfect_sheet": {"about": "In the same cells and methods, the sheet with no defect was searched for a pair of holes or of electrons that traps itself, from joined atoms and broken bonds, and in HSE06 for a single carrier, from a few distortions. A positive depth means that they are lower trapped than in the band, and a negative one that the state is metastable. No barrier to trapping was calculated, and none of this was checked against a measurement.", "states": [{"carriers": "two holes", "structure_in_HSE06": "Of the host's atoms, these have drawn together: Se–Se from 3.82 to 2.39 Å. Of the host's atoms, these have drawn apart: Se–Sn from 2.70 to 3.85 Å (×2). The sheet bends by 0.2 Å across the cell.", "transition": "(+2/0)", "above_the_valence_band_eV": {"HSE06": -0.08, "screened hybrid": 0.24, "r²SCAN+rVV10": -0.44}}]}, "formation_energy_eV_per_formula_unit": {"HSE06": -1.22, "r²SCAN+rVV10": -1.11, "rev-vdW-DF2": -0.81}}, "formation_energy_when_neutral_eV": {"caution": "Some of these results are doubtful; see the notes after them.", "from solid Ga (Cmce), α-Sn and solid Se (P3_121)": {"HSE06": 0.85, "r²SCAN+rVV10": 1.06, "rev-vdW-DF2": 0.61}, "on the two limits": "They are lower bounds, since a guest's own compounds with the host's elements may form first, which can raise them by several eV.", "Sn-rich, with Ga from solid Ga (Cmce)": {"HSE06": 0.25, "r²SCAN+rVV10": 0.51, "rev-vdW-DF2": 0.2}, "Se-rich, with Ga from solid Ga (Cmce)": {"HSE06": -0.36, "r²SCAN+rVV10": -0.05, "rev-vdW-DF2": -0.2}, "notes_on_the_results": {"caution": ["A carrier spreads over the cell, so this value depends on the cell's size. In r²SCAN+rVV10 it moves by +0.22 eV from Γ to the zone's boundary."]}}, "energy_to_part_it_into_its_two_neutral_defects_eV": {"HSE06": 1.41, "r²SCAN+rVV10": 1.4, "rev-vdW-DF2": 1.1}, "charge_with_the_Fermi_level_at_mid_gap": {"HSE06": "+1", "screened hybrid": "+1", "r²SCAN+rVV10": "+1", "rev-vdW-DF2": "+1"}, "charges_stable_within_the_gap": {"HSE06": [1, 0], "screened hybrid": [1, 0, -1]}, "charge_transition_levels": [{"transition": "(+2/+1)", "from_the_vacuum_eV": {"HSE06": -7.05, "screened hybrid": -7.13, "r²SCAN+rVV10": -7.04, "rev-vdW-DF2": -6.93, "r²SCAN+rVV10 with spin–orbit coupling": -7.03}, "above_the_valence_band_eV": {"HSE06": -0.48, "screened hybrid": -0.09, "r²SCAN+rVV10": -0.71, "rev-vdW-DF2": -0.75, "r²SCAN+rVV10 with spin–orbit coupling": -0.74}, "below_the_conduction_band_eV": {"HSE06": 2.0, "screened hybrid": 2.45, "r²SCAN+rVV10": 1.81, "rev-vdW-DF2": 1.46, "r²SCAN+rVV10 with spin–orbit coupling": 1.82}, "notes_on_the_results": {"caution": ["In HSE06 and the screened hybrid the perfect sheet's own level for trapped holes is deeper than this one or within 0.2 eV of it, so in this step the defect holds them little better, if at all."]}}, {"transition": "(+1/0)", "caution": "Some of these results are doubtful; see the notes after them.", "from_the_vacuum_eV": {"HSE06": -5.43, "screened hybrid": -5.45, "r²SCAN+rVV10": -5.58, "rev-vdW-DF2": -5.8, "r²SCAN+rVV10 with spin–orbit coupling": -5.57}, "above_the_valence_band_eV": {"HSE06": 1.14, "screened hybrid": 1.59, "r²SCAN+rVV10": 0.75, "rev-vdW-DF2": 0.38, "r²SCAN+rVV10 with spin–orbit coupling": 0.73}, "below_the_conduction_band_eV": {"HSE06": 0.38, "screened hybrid": 0.77, "r²SCAN+rVV10": 0.35, "rev-vdW-DF2": 0.33, "r²SCAN+rVV10 with spin–orbit coupling": 0.35}, "notes_on_the_results": {"caution": ["A carrier spreads over the cell, so this is a shallow, band-like level whose depth is mostly set by the cell's size, above all in the screened hybrid. In r²SCAN+rVV10 it moves by +0.18 eV from Γ to the zone's boundary."]}}, {"transition": "(0/-1)", "caution": "Some of these results are doubtful; see the notes after them.", "from_the_vacuum_eV": {"HSE06": -5.02, "screened hybrid": -5.11, "r²SCAN+rVV10": -5.0, "r²SCAN+rVV10 with spin–orbit coupling": -4.99}, "above_the_valence_band_eV": {"HSE06": 1.56, "screened hybrid": 1.94, "r²SCAN+rVV10": 1.34, "r²SCAN+rVV10 with spin–orbit coupling": 1.31}, "below_the_conduction_band_eV": {"HSE06": -0.04, "screened hybrid": 0.43, "r²SCAN+rVV10": -0.24, "r²SCAN+rVV10 with spin–orbit coupling": -0.23}, "notes_on_the_results": {"caution": ["A carrier spreads over the cell at one of the two charges, so this value depends on the cell's size. In r²SCAN+rVV10 it moves by -0.08 eV from Γ to the zone's boundary."]}}], "agreement_of_the_methods": "HSE06, r²SCAN+rVV10 and rev-vdW-DF2 agree on the sign of the formation energy from the elements, and span 0.45 eV, or 42% of the largest. HSE06, screened hybrid, r²SCAN+rVV10 and rev-vdW-DF2 agree on its charge at mid-gap. From the vacuum, the 4 functionals' (+2/+1) levels span 0.20 eV, or 13% of HSE06's gap. From the vacuum, the 4 functionals' (+1/0) levels span 0.37 eV, or 24% of HSE06's gap. From the vacuum, the 3 functionals' (0/-1) levels span 0.11 eV, or 7% of HSE06's gap.", "states": [{"charge": 2, "method": "HSE06", "net_spin_μB": 1, "structure": "One Ga lies 0.64 Å along the normal and 0.43 Å sideways from a site of Sn, with 4 Se at 2.42 (×3) and 2.44 Å. From it, that site's other neighbours are 1 Se at 3.87 Å. A site of Se is empty, and around it Sn–Sn is 4.29 Å, against 3.82 Å in the perfect sheet. The two sites are 2.71 Å apart. The sheet bends by 0.3 Å across the cell.", "largest_moments_μB": ["Se 0.57", "Se 0.21"], "Bader_charges_e": ["Ga +1.11"], "one_electron_levels_in_the_gap_eV": {"HSE06": ["1.01: down, empty, 87% on Se, 12% on Sn"], "r²SCAN+rVV10 with spin–orbit coupling": ["0.37: empty"]}, "charge_correction_eV": 2.16, "nearest_atoms": ["Ga 0.19 -1.20 -0.75", "Se 1.47 -1.95 1.18", "Se -1.92 -0.03 -1.11", "Se -0.22 -3.30 -1.87", "Se 1.83 0.14 -1.93", "Sn -2.31 2.36 -0.04", "Sn 1.96 2.41 -0.46", "Se -2.41 -2.56 1.77", "Sn 3.65 -1.02 -0.22", "Sn 1.71 -4.34 -0.20", "Se 3.49 1.21 1.30", "Se -2.04 4.41 1.58", "Se -0.25 3.29 -1.54", "Se 1.77 4.40 1.39", "Se -3.98 1.19 1.68", "Sn -2.09 -4.33 -0.21", "Sn -4.08 -1.12 0.26", "Se 3.64 -3.24 -1.72"], "next_states_found": [{"higher_by_eV": {"HSE06": 0.0}, "net_spin_μB": 1, "structure": "One Se lies 0.51 Å inwards and 1.09 Å sideways from a site of Se, with 1 Ga at 2.41 Å and 1 Sn at 2.62 Å. From it, that site's other neighbours are 1 Sn at 3.78 Å. One Ga lies 0.35 Å along the normal and 0.59 Å sideways from a site of Sn, with 4 Se at 2.39, 2.41 (×2) and 2.44 Å. From it, that site's other neighbours are 1 Se at 3.58 Å. A site of Se is empty, and around it Sn–Sn is 4.13 Å, against 3.82 Å in the perfect sheet. The sheet bends by 0.4 Å across the cell."}]}, {"charge": 1, "method": "HSE06", "net_spin_μB": 0, "structure": "One Ga lies 0.14 Å along the normal and 0.33 Å sideways from a site of Sn, with 5 Se at 2.43, 2.55 (×2) and 2.61 (×2) Å. A site of Se is empty, and around it Sn–Sn is 4.26 Å, against 3.82 Å in the perfect sheet. The two sites are 2.71 Å apart.", "Bader_charges_e": ["Ga +1.15"], "one_electron_levels_in_the_gap_eV": {"HSE06": [], "r²SCAN+rVV10 with spin–orbit coupling": []}, "charge_correction_eV": 0.55, "nearest_atoms": ["Ga 0.00 -1.27 -0.19", "Se 0.00 -3.20 -1.67", "Se -1.77 0.15 -1.47", "Se 1.77 0.15 -1.47", "Se 1.80 -1.99 1.47", "Se -1.80 -1.99 1.47", "Sn -2.13 2.47 -0.30", "Sn 2.13 2.47 -0.30", "Sn 1.91 -4.25 -0.03", "Sn -1.91 -4.25 -0.04", "Se 1.89 4.47 1.43", "Se -1.89 4.47 1.43", "Se 3.77 1.33 1.48", "Se -3.77 1.33 1.48", "Sn 3.78 -0.95 0.00", "Sn -3.78 -0.95 0.00", "Se 0.00 3.44 -1.62"]}, {"charge": 0, "method": "HSE06", "net_spin_μB": 1, "structure": "One Ga lies 0.15 Å along the normal and 0.33 Å sideways from a site of Sn, with 5 Se at 2.44, 2.55 (×2) and 2.60 (×2) Å. A site of Se is empty, and around it Sn–Sn is 4.24 Å, against 3.82 Å in the perfect sheet. The two sites are 2.71 Å apart.", "Bader_charges_e": ["Ga +1.15"], "electrons_spread_over_the_cell": 1, "one_electron_levels_in_the_gap_eV": {"HSE06": [], "r²SCAN+rVV10 with spin–orbit coupling": []}, "nearest_atoms": ["Ga 0.00 -1.27 -0.20", "Se 0.00 -3.21 -1.67", "Se 1.79 -1.99 1.47", "Se -1.79 -1.99 1.47", "Se -1.76 0.15 -1.49", "Se 1.76 0.15 -1.49", "Sn -2.12 2.46 -0.32", "Sn 2.12 2.46 -0.32", "Sn 1.91 -4.25 -0.03", "Sn -1.91 -4.25 -0.03", "Se 1.91 4.47 1.42", "Se -1.91 4.47 1.42", "Se 3.76 1.34 1.47", "Se -3.76 1.34 1.48", "Sn 3.78 -0.95 -0.01", "Sn -3.78 -0.95 -0.01", "Se 0.00 3.42 -1.66"], "next_states_found": [{"higher_by_eV": {"HSE06": 0.06}, "net_spin_μB": 1, "structure": "One Ga lies 0.20 Å along the normal and 0.34 Å sideways from a site of Sn, with 5 Se at 2.44, 2.50, 2.53, 2.60 and 2.70 Å. A site of Se is empty, and around it Sn–Sn is 4.13 Å, against 3.82 Å in the perfect sheet. The two sites are 2.70 Å apart."}]}, {"charge": -1, "method": "HSE06", "net_spin_μB": 0, "structure": "One Ga lies 0.26 Å along the normal and 0.38 Å sideways from a site of Sn, with 5 Se at 2.43, 2.45, 2.52, 2.63 and 2.80 Å. A site of Se is empty, and around it Sn–Sn is 3.96 Å, against 3.82 Å in the perfect sheet. The two sites are 2.70 Å apart. The sheet bends by 0.3 Å across the cell.", "Bader_charges_e": ["Ga +1.14"], "one_electron_levels_in_the_gap_eV": {"HSE06": ["0.75: filled, 70% on Se, 29% on Sn"], "r²SCAN+rVV10 with spin–orbit coupling": ["0.72 (×2): filled"]}, "charge_correction_eV": 0.54, "nearest_atoms": ["Ga 0.06 -1.28 -0.30", "Sn 1.69 2.29 0.47", "Se -1.78 -1.89 1.30", "Se 1.76 0.06 -1.41", "Se -0.02 -3.27 -1.73", "Se 1.76 -2.12 1.53", "Se -1.85 0.22 -1.70", "Sn -2.13 2.53 -0.51", "Sn 1.89 -4.27 -0.03", "Sn -1.93 -4.23 -0.12", "Sn 3.70 -0.93 0.12", "Se -3.76 1.35 1.31", "Sn -3.78 -0.88 -0.21", "Se -2.02 4.47 1.41", "Se -0.06 3.59 -1.64", "Se 3.92 1.11 1.85", "Se 1.78 4.90 1.80"], "next_states_found": [{"higher_by_eV": {"HSE06": 0.01}, "net_spin_μB": 0, "structure": "One Ga lies 0.69 Å along the normal and 0.26 Å sideways from a site of Sn, with 4 Se at 2.39, 2.43, 2.48 and 2.51 Å. From it, that site's other neighbours are 1 Se at 3.44 Å. A site of Se is empty, and around it Sn–Sn is 4.01 Å, against 3.82 Å in the perfect sheet. The two sites are 2.71 Å apart. The sheet bends by 0.4 Å across the cell."}]}], "lowest_neutral_shapes_of_the_search": [{"method": "r²SCAN+rVV10, roughly, in the small cell", "above_the_lowest_eV": 0.0, "net_spin_μB": 1, "structure": "One Ga lies 0.25 Å along the normal and 0.33 Å sideways from a site of Sn, with 5 Se at 2.44, 2.52, 2.57 and 2.62 (×2) Å. A site of Se is empty, and around it Sn–Sn is 4.02 Å, against 3.82 Å in the perfect sheet. The two sites are 2.71 Å apart."}, {"method": "r²SCAN+rVV10, roughly, in the small cell", "above_the_lowest_eV": 0.05, "net_spin_μB": 1, "structure": "One Ga lies 0.61 Å along the normal and 0.31 Å sideways from a site of Sn, with 4 Se at 2.42 (×2) and 2.48 (×2) Å. From it, that site's other neighbours are 1 Se at 3.36 Å. A site of Se is empty, and around it Sn–Sn is 4.06 Å, against 3.82 Å in the perfect sheet. The two sites are 2.71 Å apart. The sheet bends by 0.2 Å across the cell."}, {"method": "r²SCAN+rVV10, roughly, in the small cell", "above_the_lowest_eV": 0.84, "net_spin_μB": 1, "structure": "One Sn lies 0.88 Å along the normal and 0.64 Å sideways from a site of Sn, with 4 Se at 2.73, 2.77, 2.80 and 3.09 Å. From it, that site's other neighbours are 1 Se at 3.87 Å. One Ga lies 0.06 Å along the normal and 0.53 Å sideways from a site of Sn, with 4 Se at 2.42 (×2) and 2.44 (×2) Å. From it, that site's other neighbours are 1 Se at 3.74 Å. A site of Se is empty. Around a taken site of Sn, Se–Se has closed from 3.82 to 3.02 Å and Se–Se has closed from 3.82 to 3.36 Å."}], "run_times": ["r²SCAN+rVV10 single point in our DFT code (36 atoms): 18 s on 4 vCPUs (AMD EPYC).", "r²SCAN+rVV10 rough relaxations of the search, up to eight in turn, in our DFT code, 16 runs (35 atoms): 40 to 1,116 s each on 4 vCPUs (AMD EPYC 9755).", "relaxations with a learned potential, and not DFT (35 atoms): 3 s on one shared H100.", "r²SCAN+rVV10 single point in our DFT code, 6 runs (107 to 108 atoms): 45 to 222 s each on 16 vCPUs (AMD EPYC, AMD EPYC 9755).", "r²SCAN+rVV10 relaxation in our DFT code, 16 runs (107 atoms): 226 to 860 s each on 16 vCPUs (AMD EPYC 9755, Intel Xeon 6975P-C).", "HSE06 single point in our DFT code (108 atoms): 14 s on one H200.", "HSE06 relaxation in our DFT code, 12 runs (107 atoms): 14 to 32 s each on one H100.", "HSE06 search for a lower electronic state in our DFT code, 6 runs (107 atoms): 35 to 43 s each on one H100.", "r²SCAN+rVV10 search for a lower electronic state in our DFT code, 6 runs (107 atoms): 292 to 577 s each on 16 vCPUs (AMD EPYC 9755).", "screened hybrid single point in our DFT code (108 atoms): 36 s on one H200.", "screened hybrid single point with a search for a lower electronic state in our DFT code, 4 runs (107 atoms): 51 to 122 s each on one H100.", "rev-vdW-DF2 single point in our DFT code (108 atoms): 47 s on 16 vCPUs (AMD EPYC).", "rev-vdW-DF2 relaxation with a search for a lower electronic state in our DFT code, 4 runs (107 atoms): 103 to 424 s each on 16 vCPUs (AMD EPYC 9755).", "r²SCAN+rVV10 spin–orbit single point in our DFT code (108 atoms): 14 s on one H200.", "r²SCAN+rVV10 spin–orbit single point with a search for a lower electronic state in our DFT code, 4 runs (107 atoms): 14 to 40 s each on one H100."]}